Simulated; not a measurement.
{"series": "Selective deposition: a molecule's loss from a layer of aniline on bare Cu(111), by each co-reactant", "what_changes": "the co-reactant", "about": "These values are gathered from the members' own records, and the series may have further members that aren't given here. A pair of members is compared in the methods that have both. The methods disagree on it if two put it in opposite orders, each by more than any stated margin, and it's otherwise too close to tell if one is within that margin. Signs are counted likewise. A percentage is null where the mean size is within the margin. Agreement between methods doesn't show that they're right.", "quantities": [{"quantity": "the energy of the fastest reaction's top, from the reactants, in eV", "methods_and_checks": ["Each member is the first loss from one small, full layer, of a molecule from its better-held half (or of the nearest pairs, for a disulfide). A molecule's going back as it came is left out of the losses by heat. Which sorts were searched depends on what lies near those molecules, such as a proton of the face's, so a difference between members may be their packings' doing. A lower path, or another reaction altogether, may exist. Plane-wave PAW DFT on slabs in the DFT code. Learned potentials proposed the structures, r²SCAN+rVV10 converged them, and any other method is a single point on those. Energies have no zero-point terms. The fastest of the searched reactions is taken for each member, by transition-state theory at 250 °C and 10 Pa, so its sort can change along the series. No rate can exceed the gas's collisions with a site. A star marks what is bound to the surface, and an amorphous face is one small patch, whose sites may not be typical. A product can fall back until its by-product leaves, or until a further step uses it up, which is assumed to take a second. An H atom that splits off an arriving molecule on a metal is assumed not to return. This method's transition states missed our check against measurements: r²SCAN+rVV10 put 18 of 19, mostly of small molecules on silicon and metals, lower against the gas than experiments do, and was off by 0.38 eV on average (76% of their mean size, or 3.7 decades in a rate at 250 °C), and rev-vdW-DF2 by 0.30 eV (59%). A second check judged r²SCAN+rVV10's mean errors by pass marks that we fixed beforehand. Its measurements are mostly of small molecules, and its desorptions mostly of weakly bound ones, near 200 K. The 55 free-energy barriers to desorption from metals were 22% off, mostly too high, which passes, but is no better than guessing one value for all (rev-vdW-DF2 was 30% off, mostly too low, and misses). Without Au and Ag r²SCAN+rVV10's error is 32%, which would miss. The 31 on bare oxides and graphite were 18% off, which passes (rev-vdW-DF2 was 29% off, and misses). The 20 prefactors of desorption were 1.5 decades off, mostly too high, which only just passes, but is no better than guessing one value for all. The 16 free-energy barriers to a first reaction on metals were 26% off, mostly too low, which misses (rev-vdW-DF2 was 26% off, mostly too low, and misses). The 14 free-energy barriers to a layer's decomposition on metals were 51% off, mostly too high, which misses, and is no better than guessing one value for all (rev-vdW-DF2 was 50% off, and misses). The worst was four times too high, in a perfect layer that left its fragments no free site, and 3 more layers gave no value. The 10 chances that a precursor reacts at a collision were 4.2 decades off, too high in 8, which misses, and is no better than guessing one value for all (rev-vdW-DF2 was 4.0 decades off, too high in 8, and misses). About half of those references are our estimates from the dose that saturates a face, whereas the calculation is for its best site. The 12 chances that H₂ or CH₄ reacts at a collision with a metal were 1.6 decades off, too high in 12, which passes (rev-vdW-DF2 was 1.0 decades off, too high in 10, and passes). The 43 full layers' densities were 27% off, which misses. On metals the outcome was right for 42 of 43 molecules that react on heating, and 18 of 27 that leave whole, which misses. Another 5 of its slowest cases hadn't ended. No rate was checked for a precursor of Mo, Ru or Hf, on a native oxide, or for any precursor on a layer. These are calculated steps on ideal slabs, and no forecast of whether or where a film grows, even where the methods agree. A rule that we built on such steps called 22 of 50 published cases of selective deposition rightly (44%), where always saying “no selectivity” gets 25."], "members": [{"member": "H₂O [water]", "note": "C₆H₆N* + H₂O → aniline + OH*. Its cell is the wider one. The layer is crowded, in that its weakest molecule gains 0.6 eV less than a lone one in r²SCAN+rVV10. Any one molecule's loss can relieve that, so a fast loss may only thin the layer. ", "r²SCAN+rVV10": 0.11, "rev-vdW-DF2": 0.24, "optB88-vdW": 0.2}, {"member": "NH₃ [ammonia]", "note": "C₆H₆N* + NH₃ → aniline + NH₂*. Its cell is the wider one. The layer is crowded, in that its weakest molecule gains 0.6 eV less than a lone one in r²SCAN+rVV10. Any one molecule's loss can relieve that, so a fast loss may only thin the layer. ", "r²SCAN+rVV10": 0.67, "rev-vdW-DF2": 0.71, "optB88-vdW": 0.67}], "agreement": {"margin": 0.03, "all methods": {"on_each_member's_sign": {"agree": 2, "disagree": 0}, "on_each_pair's_order": {"agree": 1, "disagree": 0}}, "rev-vdW-DF2 against r²SCAN+rVV10": {"on_each_member's_sign": {"agree": 2, "disagree": 0}, "on_each_pair's_order": {"agree": 1, "disagree": 0}, "mean_difference": 0.085, "mean_absolute_difference_as_percent_of_the_mean_size": 21.8, "mean_absolute_difference_in_changes_between_members_as_percent_of_their_mean_size": 16.1}, "optB88-vdW against r²SCAN+rVV10": {"on_each_member's_sign": {"agree": 2, "disagree": 0}, "on_each_pair's_order": {"agree": 1, "disagree": 0}, "mean_difference": 0.045, "mean_absolute_difference_as_percent_of_the_mean_size": 11.5, "mean_absolute_difference_in_changes_between_members_as_percent_of_their_mean_size": 16.1}}}, {"quantity": "the fastest reaction's barrier from the bound molecule, in eV", "methods_and_checks": ["Each member is the first loss from one small, full layer, of a molecule from its better-held half (or of the nearest pairs, for a disulfide). A molecule's going back as it came is left out of the losses by heat. Which sorts were searched depends on what lies near those molecules, such as a proton of the face's, so a difference between members may be their packings' doing. A lower path, or another reaction altogether, may exist. Plane-wave PAW DFT on slabs in the DFT code. Learned potentials proposed the structures, r²SCAN+rVV10 converged them, and any other method is a single point on those. Energies have no zero-point terms. The fastest of the searched reactions is taken for each member, by transition-state theory at 250 °C and 10 Pa, so its sort can change along the series. No rate can exceed the gas's collisions with a site. A star marks what is bound to the surface, and an amorphous face is one small patch, whose sites may not be typical. A product can fall back until its by-product leaves, or until a further step uses it up, which is assumed to take a second. An H atom that splits off an arriving molecule on a metal is assumed not to return. This method's transition states missed our check against measurements: r²SCAN+rVV10 put 18 of 19, mostly of small molecules on silicon and metals, lower against the gas than experiments do, and was off by 0.38 eV on average (76% of their mean size, or 3.7 decades in a rate at 250 °C), and rev-vdW-DF2 by 0.30 eV (59%). A second check judged r²SCAN+rVV10's mean errors by pass marks that we fixed beforehand. Its measurements are mostly of small molecules, and its desorptions mostly of weakly bound ones, near 200 K. The 55 free-energy barriers to desorption from metals were 22% off, mostly too high, which passes, but is no better than guessing one value for all (rev-vdW-DF2 was 30% off, mostly too low, and misses). Without Au and Ag r²SCAN+rVV10's error is 32%, which would miss. The 31 on bare oxides and graphite were 18% off, which passes (rev-vdW-DF2 was 29% off, and misses). The 20 prefactors of desorption were 1.5 decades off, mostly too high, which only just passes, but is no better than guessing one value for all. The 16 free-energy barriers to a first reaction on metals were 26% off, mostly too low, which misses (rev-vdW-DF2 was 26% off, mostly too low, and misses). The 14 free-energy barriers to a layer's decomposition on metals were 51% off, mostly too high, which misses, and is no better than guessing one value for all (rev-vdW-DF2 was 50% off, and misses). The worst was four times too high, in a perfect layer that left its fragments no free site, and 3 more layers gave no value. The 10 chances that a precursor reacts at a collision were 4.2 decades off, too high in 8, which misses, and is no better than guessing one value for all (rev-vdW-DF2 was 4.0 decades off, too high in 8, and misses). About half of those references are our estimates from the dose that saturates a face, whereas the calculation is for its best site. The 12 chances that H₂ or CH₄ reacts at a collision with a metal were 1.6 decades off, too high in 12, which passes (rev-vdW-DF2 was 1.0 decades off, too high in 10, and passes). The 43 full layers' densities were 27% off, which misses. On metals the outcome was right for 42 of 43 molecules that react on heating, and 18 of 27 that leave whole, which misses. Another 5 of its slowest cases hadn't ended. No rate was checked for a precursor of Mo, Ru or Hf, on a native oxide, or for any precursor on a layer. These are calculated steps on ideal slabs, and no forecast of whether or where a film grows, even where the methods agree. A rule that we built on such steps called 22 of 50 published cases of selective deposition rightly (44%), where always saying “no selectivity” gets 25."], "members": [{"member": "H₂O [water]", "note": "C₆H₆N* + H₂O → aniline + OH*. Its cell is the wider one. The layer is crowded, in that its weakest molecule gains 0.6 eV less than a lone one in r²SCAN+rVV10. Any one molecule's loss can relieve that, so a fast loss may only thin the layer. ", "r²SCAN+rVV10": 0.32, "rev-vdW-DF2": 0.24, "optB88-vdW": 0.24}, {"member": "NH₃ [ammonia]", "note": "C₆H₆N* + NH₃ → aniline + NH₂*. Its cell is the wider one. The layer is crowded, in that its weakest molecule gains 0.6 eV less than a lone one in r²SCAN+rVV10. Any one molecule's loss can relieve that, so a fast loss may only thin the layer. ", "r²SCAN+rVV10": 0.94, "rev-vdW-DF2": 0.78, "optB88-vdW": 0.76}], "agreement": {"margin": 0.03, "all methods": {"on_each_member's_sign": {"agree": 2, "disagree": 0}, "on_each_pair's_order": {"agree": 1, "disagree": 0}}, "rev-vdW-DF2 against r²SCAN+rVV10": {"on_each_member's_sign": {"agree": 2, "disagree": 0}, "on_each_pair's_order": {"agree": 1, "disagree": 0}, "mean_difference": -0.12, "mean_absolute_difference_as_percent_of_the_mean_size": 19.0, "mean_absolute_difference_in_changes_between_members_as_percent_of_their_mean_size": 12.9}, "optB88-vdW against r²SCAN+rVV10": {"on_each_member's_sign": {"agree": 2, "disagree": 0}, "on_each_pair's_order": {"agree": 1, "disagree": 0}, "mean_difference": -0.13, "mean_absolute_difference_as_percent_of_the_mean_size": 20.6, "mean_absolute_difference_in_changes_between_members_as_percent_of_their_mean_size": 16.1}}}, {"quantity": "the fastest reaction's effective free-energy barrier G at 250 °C and 10 Pa, in eV, such that its rate for a site is (kT/h) exp(−G/kT)", "methods_and_checks": ["Each member is the first loss from one small, full layer, of a molecule from its better-held half (or of the nearest pairs, for a disulfide). A molecule's going back as it came is left out of the losses by heat. Which sorts were searched depends on what lies near those molecules, such as a proton of the face's, so a difference between members may be their packings' doing. A lower path, or another reaction altogether, may exist. Plane-wave PAW DFT on slabs in the DFT code. Learned potentials proposed the structures, r²SCAN+rVV10 converged them, and any other method is a single point on those. Energies have no zero-point terms. The fastest of the searched reactions is taken for each member, by transition-state theory at 250 °C and 10 Pa, so its sort can change along the series. No rate can exceed the gas's collisions with a site. A star marks what is bound to the surface, and an amorphous face is one small patch, whose sites may not be typical. A product can fall back until its by-product leaves, or until a further step uses it up, which is assumed to take a second. An H atom that splits off an arriving molecule on a metal is assumed not to return. This method's transition states missed our check against measurements: r²SCAN+rVV10 put 18 of 19, mostly of small molecules on silicon and metals, lower against the gas than experiments do, and was off by 0.38 eV on average (76% of their mean size, or 3.7 decades in a rate at 250 °C), and rev-vdW-DF2 by 0.30 eV (59%). A second check judged r²SCAN+rVV10's mean errors by pass marks that we fixed beforehand. Its measurements are mostly of small molecules, and its desorptions mostly of weakly bound ones, near 200 K. The 55 free-energy barriers to desorption from metals were 22% off, mostly too high, which passes, but is no better than guessing one value for all (rev-vdW-DF2 was 30% off, mostly too low, and misses). Without Au and Ag r²SCAN+rVV10's error is 32%, which would miss. The 31 on bare oxides and graphite were 18% off, which passes (rev-vdW-DF2 was 29% off, and misses). The 20 prefactors of desorption were 1.5 decades off, mostly too high, which only just passes, but is no better than guessing one value for all. The 16 free-energy barriers to a first reaction on metals were 26% off, mostly too low, which misses (rev-vdW-DF2 was 26% off, mostly too low, and misses). The 14 free-energy barriers to a layer's decomposition on metals were 51% off, mostly too high, which misses, and is no better than guessing one value for all (rev-vdW-DF2 was 50% off, and misses). The worst was four times too high, in a perfect layer that left its fragments no free site, and 3 more layers gave no value. The 10 chances that a precursor reacts at a collision were 4.2 decades off, too high in 8, which misses, and is no better than guessing one value for all (rev-vdW-DF2 was 4.0 decades off, too high in 8, and misses). About half of those references are our estimates from the dose that saturates a face, whereas the calculation is for its best site. The 12 chances that H₂ or CH₄ reacts at a collision with a metal were 1.6 decades off, too high in 12, which passes (rev-vdW-DF2 was 1.0 decades off, too high in 10, and passes). The 43 full layers' densities were 27% off, which misses. On metals the outcome was right for 42 of 43 molecules that react on heating, and 18 of 27 that leave whole, which misses. Another 5 of its slowest cases hadn't ended. No rate was checked for a precursor of Mo, Ru or Hf, on a native oxide, or for any precursor on a layer. These are calculated steps on ideal slabs, and no forecast of whether or where a film grows, even where the methods agree. A rule that we built on such steps called 22 of 50 published cases of selective deposition rightly (44%), where always saying “no selectivity” gets 25."], "members": [{"member": "H₂O [water]", "note": "C₆H₆N* + H₂O → aniline + OH*. In r²SCAN+rVV10 that rate is 10^-0.1 s⁻¹. Its cell is the wider one. The layer is crowded, in that its weakest molecule gains 0.6 eV less than a lone one in r²SCAN+rVV10. Any one molecule's loss can relieve that, so a fast loss may only thin the layer. ", "r²SCAN+rVV10": 1.37, "rev-vdW-DF2": 1.5, "optB88-vdW": 1.46}, {"member": "NH₃ [ammonia]", "note": "C₆H₆N* + NH₃ → aniline + NH₂*. In r²SCAN+rVV10 that rate is 10^-4.5 s⁻¹. Its cell is the wider one. The layer is crowded, in that its weakest molecule gains 0.6 eV less than a lone one in r²SCAN+rVV10. Any one molecule's loss can relieve that, so a fast loss may only thin the layer. ", "r²SCAN+rVV10": 1.82, "rev-vdW-DF2": 1.85, "optB88-vdW": 1.81}], "agreement": {"margin": 0.05, "all methods": {"on_each_member's_sign": {"agree": 2, "disagree": 0}, "on_each_pair's_order": {"agree": 1, "disagree": 0}}, "rev-vdW-DF2 against r²SCAN+rVV10": {"on_each_member's_sign": {"agree": 2, "disagree": 0}, "on_each_pair's_order": {"agree": 1, "disagree": 0}, "mean_difference": 0.08, "mean_absolute_difference_as_percent_of_the_mean_size": 5.0, "mean_absolute_difference_in_changes_between_members_as_percent_of_their_mean_size": 22.2}, "optB88-vdW against r²SCAN+rVV10": {"on_each_member's_sign": {"agree": 2, "disagree": 0}, "on_each_pair's_order": {"agree": 1, "disagree": 0}, "mean_difference": 0.04, "mean_absolute_difference_as_percent_of_the_mean_size": 3.1, "mean_absolute_difference_in_changes_between_members_as_percent_of_their_mean_size": 22.2}}}]}